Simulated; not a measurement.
{"formula": "Sc7Sn3N2", "space_group": "Cmmm", "property": "relaxed structure and formation energy", "method": {"name": "r²SCAN", "program": "dft", "known_error": "On alloys and other crystals with few anions or none in our tests, it missed measured formation enthalpies by 0.05 eV per atom and volumes by 1.5% on average. Its competing phases and elements may have used any of our builds. Put on one zero, their energies agreed within 0.13 meV per atom in nine of ten, but about one magnetic run in fifty ended in another state."}, "notes": ["A learned potential took the relaxation's first steps, and DFT finished it. No distortion of lower symmetry was looked for, except any that an order of spins or orbitals brings, so the crystal may be unstable against one.", "The values with spin–orbit coupling rest on a further run, with no atom moved and the spins started along c. All the others leave it out.", "The hull is built from a list of measured and predicted phases of these elements, in the same method. Most of those were relaxed by a learned potential and then loosely by DFT, which in a few left the potential's cell as it was.", "In our tests the cohesive energies of 22 transition metals missed by 0.4 eV per atom on average, and a compound carries its elements' errors in proportion.", "The states at the Fermi level are averaged over about 0.1 eV.", "A label such as Sc1 counts that element's sites, in the structure's order.", "The formation energy is relative to hcp Sc (ferromagnetic in r²SCAN, unlike the real metal; the moments lower that metal by about 40 meV per Sc atom), grey Sn and N₂ molecules."], "caution": "Some of these results are doubtful; see the notes after them.", "values": {"formation_energy_eV_per_atom": -1.175, "energy_above_hull_meV_per_atom": 53, "cohesive_energy_eV_per_atom": 5.14, "band_gap_eV": 0.0, "states_at_fermi_level_per_eV_per_atom": 0.59, "unenhanced_sommerfeld_coefficient_mJ_per_K2_per_mol_of_atoms": 1.39, "density_g_per_cm3": 5.2, "volume_Å3_per_atom": 18.61, "magnetic_order": "ferromagnetic", "kind_of_order_is_decided_in_this_method": false, "net_moment_μB_per_formula_unit": 0.81, "formation_energy_with_spin_orbit_eV_per_atom": -1.176, "band_gap_with_spin_orbit_eV": 0.0, "states_at_fermi_level_with_spin_orbit_per_eV_per_atom": 0.59, "dimensions_of_bonding": 3, "is_polar": false, "nearest_neighbours_Å": {"Sc–N": 2.19, "Sc–Sn": 3.07}, "neighbours": {"Sc1, Sc3 and Sc4": "2 N at 2.19 to 2.24 Å (179 to 180° apart), 4 Sn at 3.07 to 3.14 Å and 8 Sc at 3.11 to 3.18 Å", "Sc2": "1 N at 2.30 Å, 6 Sn (4 at 3.12 and 2 at 3.38 Å) and 6 Sc (4 at 3.18 and 2 at 3.30 Å)", "Sn1": "12 Sc (4 at 3.11 and 8 at 3.14 Å) [cuboctahedron]", "Sn2": "10 Sc at 3.07 to 3.38 Å and 2 Sn at 3.50 Å", "N": "6 Sc at 2.19 to 2.30 Å [NSc₆ octahedron]"}, "lowest_mixture_of_other_formulas": [{"formula": "Sc5Sn3", "space_group": "P6_3/mcm", "share_of_atoms": 0.667, "formation_energy_eV_per_atom": -0.753, "structure_is_from": "the Materials Project"}, {"formula": "ScN", "space_group": "Fm-3m", "share_of_atoms": 0.333, "formation_energy_eV_per_atom": -2.18, "structure_is_from": "the Materials Project"}], "energy_above_that_mixture_meV_per_atom": 53}, "structure": {"cell": {"a": 4.433, "b": 23.041, "c": 4.372}, "sites": [["Sc", "2a", 0, 0, 0], ["Sc", "4i", 0, 0.1969, 0], ["Sc", "4i", 0, 0.4022, 0], ["Sc", "4j", 0, 0.0967, 0.5], ["Sn", "2c", 0.5, 0, 0.5], ["Sn", "4j", 0, 0.3089, 0.5], ["N", "4i", 0, 0.0972, 0]], "relaxed_in": "r²SCAN", "before_relaxation": {"source": "a calculated one from the Alexandria database", "space_group": "Cmmm", "cell": {"a": 4.463, "b": 23.004, "c": 4.394}, "sites": [["Sc", "2a", 0, 0, 0], ["Sc", "4i", 0, 0.1963, 0], ["Sc", "4i", 0, 0.4017, 0], ["Sc", "4j", 0, 0.0965, 0.5], ["Sn", "2c", 0.5, 0, 0.5], ["Sn", "4j", 0, 0.3077, 0.5], ["N", "4i", 0, 0.0978, 0]]}}, "notes_on_the_results": {"notes": ["Another state ties with parallel spins, which are shown by convention.", "Another structure of this formula, one from Alexandria in space group I4/mmm, lies 38 meV per atom below the crystal. That structure has a formation energy of −1.213 eV per atom and 19.3 Å³ per atom, and is listed with 12 atoms in its primitive cell. On its own mesh of k-points, that structure's gap is zero in r²SCAN.", "The magnetic order is undecided, since the lowest states are too close to rank with confidence. DFT often gives a metal weak moments that the real one lacks, so this one's may not be real."]}, "run_times": {"relaxation_and_ground_state": ["The learned potential PET-MAD, first guess at the structure, which DFT may not use (12 atoms): 13 s on 4 vCPUs (Intel Xeon).", "r²SCAN single point, 6 runs (12 atoms): from 14 s (144 k-points, light settings) to 2.4 min (144 k-points, spin-polarised, light settings) on 4 vCPUs, summing to 5.0 min.", "r²SCAN single point, 14 runs: from 8 s (12 atoms, 196 k-points, spin-polarised, light settings) to 69 s (24 atoms, 240 k-points, spin-polarised) on 16 vCPUs, summing to 7.0 min.", "r²SCAN relaxation, 4 runs: from 13 s (12 atoms, 243 k-points, 5 steps) to 88 s (24 atoms, 98 k-points, spin-polarised, 5 steps) on 16 vCPUs, summing to 2.7 min.", "r²SCAN single point with band energies (12 atoms, 480 k-points, bands at 198 k-points, spin-polarised): 32 s on 16 vCPUs (AMD EPYC).", "r²SCAN single point with density of states (12 atoms, 100 k-points, 800-point k-mesh for the density of states, spin-polarised): 26 s on 16 vCPUs (AMD EPYC).", "r²SCAN+SOC single point with density of states (12 atoms, 100 k-points, 800-point k-mesh for the density of states): 55 s on 16 vCPUs (AMD EPYC).", "Together these used 3.4 vCPU-hours."]}}